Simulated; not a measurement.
{"formula": "ZnBeS2", "space_group": "P-4m2", "property": "relaxed structure and formation energy", "method": {"name": "r²SCAN", "program": "dft", "known_error": "On compounds other than oxides and halides in our tests, it missed measured formation enthalpies by 0.06 eV per atom and volumes by 1.6% on average. Its competing phases and elements may have used any of our builds. Put on one zero, their energies agreed within 0.13 meV per atom in nine of ten, but about one magnetic run in fifty ended in another state."}, "notes": ["A learned potential took the relaxation's first steps, and DFT finished it. No distortion of lower symmetry was looked for, except any that an order of spins or orbitals brings, so the crystal may be unstable against one.", "The hull is built from a list of measured and predicted phases of these elements, in the same method. Most of those were relaxed by a learned potential and then loosely by DFT, which in a few left the potential's cell as it was.", "The formation energy is relative to hcp Zn, hcp Be and orthorhombic S₈.", "The gap in r²SCAN is typically 20 to 30% too narrow, by our tests."], "structure": {"cell": {"a": 3.608, "c": 5.189}, "sites": [["Zn", "1a", 0, 0, 0], ["Be", "1c", 0.5, 0.5, 0.5], ["S", "2g", 0, 0.5, 0.2772]], "relaxed_in": "r²SCAN", "before_relaxation": {"source": "a calculated one from the Open Quantum Materials Database", "space_group": "P-4m2", "cell": {"a": 3.62, "c": 5.216}, "sites": [["Zn", "1a", 0, 0, 0], ["Be", "1c", 0.5, 0.5, 0.5], ["S", "2g", 0, 0.5, 0.2798]]}}, "values": {"formation_energy_eV_per_atom": -1.069, "energy_above_hull_meV_per_atom": 32, "cohesive_energy_eV_per_atom": 3.86, "band_gap_eV": 3.52, "gap_is_direct": false, "least_direct_gap_eV": 3.64, "density_g_per_cm3": 3.4, "volume_Å3_per_atom": 16.89, "magnetic_order": "none", "dimensions_of_bonding": 3, "is_polar": false, "nearest_neighbours_Å": {"Be–S": 2.14, "Zn–S": 2.31}, "neighbours": {"Zn": "4 S at 2.31 Å [ZnS₄ tetrahedron, angles 103 to 113°]", "Be": "4 S at 2.14 Å [BeS₄ tetrahedron, angles 107 to 115°]", "S": "2 Be at 2.14 Å and 2 Zn at 2.31 Å"}, "shortest_distances_of_other_pairs_Å": {"Zn–Zn": 3.61, "Be–Be": 3.61, "Zn–Be": 3.64}, "lowest_mixture_of_other_formulas": [{"formula": "BeS", "space_group": "F-43m", "share_of_atoms": 0.5, "formation_energy_eV_per_atom": -1.222, "structure_is_from": "the Materials Project"}, {"formula": "ZnS", "space_group": "F-43m", "share_of_atoms": 0.5, "formation_energy_eV_per_atom": -0.982, "structure_is_from": "the Materials Project"}], "energy_above_that_mixture_meV_per_atom": 32}, "notes_on_the_results": {"notes": ["Through its 4 S, Zn shares corners with 4 Zn (Zn–S–Zn 103°) and 8 Be. Through its 4 S, Be shares corners with 8 Zn and 4 Be (Be–S–Be 115°).", "Another structure of this formula, one from the Materials Project in space group R3m, lies 19 meV per atom above the crystal.", "No moments survive from a start with parallel spins.", "The band gap is indirect, from Γ to M. The least direct gap lies at Γ."]}, "run_times": {"relaxation_and_ground_state": ["The learned potential PET-MAD, first guess at the structure, which DFT may not use (4 atoms): 12 s on 4 vCPUs (AMD EPYC).", "r²SCAN single point, 2 runs (4 atoms): 6 s (500 k-points) and 8 s (150 k-points, spin-polarised) on 4 vCPUs (Intel Xeon).", "r²SCAN relaxation (4 atoms, 150 k-points, 5 steps): 11 s on 4 vCPUs (Intel Xeon).", "r²SCAN single point with band energies, 2 runs (4 atoms, 150 k-points): 6 s (bands at 13 k-points) and 7 s (bands at 97 k-points) on 4 vCPUs (Intel Xeon).", "Together these used 3.3 vCPU-minutes."]}}